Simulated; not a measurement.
{"formula": "C18H12Br2", "space_group": "P2_1/c", "property": "electric field gradients and quadrupole couplings", "method": {"name": "r²SCAN+rVV10", "program": "dft", "known_error": "In our tests on 74 crystals, 83 quadrupole couplings of various elements lay typically 10% from the measured ones, and within 25% four times in five, though small ones can be far off."}, "notes": ["The gradients are for atoms at rest. Vzz is the tensor's principal value of largest size. A coupling is the size of eQVzz/h, for the isotope's tabulated quadrupole moment Q (Stone, IAEA, INDC(NDS)-0833, 2021). A site's number counts its element's sites in the structure's order.", "Our tests had no ²H. Where water or a CH₃, NH₃ or NH₄ group turns, a measured coupling is an average, and can be far smaller."], "caution": "The crystal's structure or ground state is in some doubt; see the notes after the results.", "structure": {"cell": {"a": 5.23, "b": 17.212, "c": 8.787, "beta": 121.05}, "sites": [["C", "4e", 0.0034, 0.0012, 0.084], ["C", "4e", 0.1938, 0.5553, 0.4232], ["C", "4e", 0.2212, 0.5558, 0.701], ["C", "4e", 0.2569, 0.58, 0.2845], ["C", "4e", 0.3207, 0.5807, 0.8723], ["C", "4e", 0.3392, 0.5896, 0.602], ["C", "4e", 0.351, 0.171, 0.6521], ["C", "4e", 0.4443, 0.1469, 0.8248], ["C", "4e", 0.4631, 0.1393, 0.5532], ["H", "4e", 0.1336, 0.5451, 0.1647], ["H", "4e", 0.1948, 0.6411, 0.2491], ["H", "4e", 0.2337, 0.5561, 0.9499], ["H", "4e", 0.3513, 0.1728, 0.8982], ["H", "4e", 0.386, 0.16, 0.4199], ["H", "4e", 0.4955, 0.5761, 0.3322], ["Br", "4e", 0.0625, 0.248, 0.051]], "relaxed_in": "r²SCAN+rVV10", "starting_structure": "a measured one from the Crystallography Open Database"}, "values": {"sites": {"C1": {"Vzz_1e21_V_per_m2": 1.98, "asymmetry": 0.48}, "C2": {"Vzz_1e21_V_per_m2": 3.13, "asymmetry": 0.34}, "C3": {"Vzz_1e21_V_per_m2": 2.37, "asymmetry": 0.43}, "C4": {"Vzz_1e21_V_per_m2": 0.7, "asymmetry": 0.15}, "C5": {"Vzz_1e21_V_per_m2": 2.7, "asymmetry": 0.1}, "C6": {"Vzz_1e21_V_per_m2": 2.48, "asymmetry": 0.4}, "C7": {"Vzz_1e21_V_per_m2": -3.3, "asymmetry": 0.75}, "C8": {"Vzz_1e21_V_per_m2": 2.51, "asymmetry": 0.28}, "C9": {"Vzz_1e21_V_per_m2": 2.39, "asymmetry": 0.19}, "H1": {"Vzz_1e21_V_per_m2": 2.87, "asymmetry": 0.05, "isotope": "2H", "quadrupole_coupling_size_MHz": 0.199, "highest_NQR_line_MHz": 0.151}, "H2": {"Vzz_1e21_V_per_m2": 2.71, "asymmetry": 0.03, "isotope": "2H", "quadrupole_coupling_size_MHz": 0.187, "highest_NQR_line_MHz": 0.142}, "H3": {"Vzz_1e21_V_per_m2": 2.94, "asymmetry": 0.07, "isotope": "2H", "quadrupole_coupling_size_MHz": 0.203, "highest_NQR_line_MHz": 0.156}, "H4": {"Vzz_1e21_V_per_m2": 2.82, "asymmetry": 0.07, "isotope": "2H", "quadrupole_coupling_size_MHz": 0.195, "highest_NQR_line_MHz": 0.15}, "H5": {"Vzz_1e21_V_per_m2": 2.86, "asymmetry": 0.07, "isotope": "2H", "quadrupole_coupling_size_MHz": 0.197, "highest_NQR_line_MHz": 0.152}, "H6": {"Vzz_1e21_V_per_m2": 2.74, "asymmetry": 0.03, "isotope": "2H", "quadrupole_coupling_size_MHz": 0.189, "highest_NQR_line_MHz": 0.143}, "Br": {"Vzz_1e21_V_per_m2": 72.4, "asymmetry": 0.1, "Vzz_axis": "towards a neighbouring C", "isotope": "79Br", "quadrupole_coupling_size_MHz": 541, "highest_NQR_line_MHz": 271}}}, "ground_state": {"method": "r²SCAN+rVV10", "program": "dft", "energy_above_hull_meV_per_atom": 167, "magnetic_order": "none"}, "notes_on_the_results": {"notes": ["Among the atoms of Br, Vzz lies along 2 different directions.", "By Löwdin's projections, Br's p orbital along the axis of Vzz holds 1.20 electrons, and the two across it 1.94 each on average. These counts move charge from anions to cations, so they compare only between sites with like neighbours, and to about 0.03 electron. In our tests such counts followed large changes of a gradient, but not always those of about 10%.", "The remaining notes are on the crystal's structure and ground state.", "In our tests on crystals of molecules, so narrow a gap in r²SCAN+rVV10 was typically 25 to 40% narrower than HSE06's, which may itself be too narrow."]}, "run_times": {"this_property": ["r²SCAN+rVV10 single point with electric field gradients (64 atoms, 72 k-points): 21 s on 16 vCPUs (AMD EPYC).", "r²SCAN+rVV10 single point (64 atoms, 72 k-points): 33 s on 16 vCPUs (AMD EPYC).", "Together these used 14 vCPU-minutes."]}}